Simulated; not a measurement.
{"formula": "K3Li2CuF9", "space_group": "P-3m1", "property": "band gap", "method": {"name": "HSE06, without phonons or spin–orbit coupling", "program": "dft", "known_error": "In our tests HSE06 and r²SCAN disagreed on which magnets are half-metals, as on Co₂MnSi and Co₂FeSi, and we have no test of one spin's gap against measurement."}, "notes": ["HSE06 exaggerates a metal's splitting of the spins, and can make a half-metal of one that really has no such gap, or no moments.", "The calculation keeps the crystal's symmetry, so it could miss a gap that needs orbitals or charges to order, or atoms to pair.", "The remaining notes are on the crystal's structure and ground state.", "Without a U, r²SCAN can turn an insulating oxide or halide with moments into a metal.", "r²SCAN can give a metal moments that are too large, or that the real one lacks, and can choose the wrong order."], "caution": "The crystal's structure or ground state is in some doubt; see the notes after the results.", "values": {"band_gap_eV": 0.0, "gap_of_one_spin_eV": 4.51}, "structure": {"cell": {"a": 5.554, "c": 6.953}, "sites": [["K", "1a", 0, 0, 0], ["K", "2d", "1/3", "2/3", 0.3237], ["Li", "2d", "1/3", "2/3", 0.8443], ["Cu", "1b", 0, 0, 0.5], ["F", "3e", 0.5, 0, 0], ["F", "6i", 0.1589, 0.8411, 0.6548]], "relaxed_in": "r²SCAN", "starting_structure": "a calculated one from the Alexandria database"}, "ground_state": {"method": "r²SCAN", "program": "dft", "energy_above_hull_meV_per_atom": 28, "band_gap_eV": 0.0, "magnetic_order": "ferromagnetic"}, "notes_on_the_results": {"notes": ["It is a half-metal in HSE06: the minority spin has a gap of 4.51 eV, with the Fermi level about 0.5 eV above the gap's lower edge.", "In r²SCAN it is a half-metal too.", "The remaining notes are on the crystal's structure and ground state.", "The Cu ions lie on a symmetry axis and, by a rough count from the net moment, may have their d level partly filled. Uniform strains that split it led to no clearly lower state, but no run started from a Jahn–Teller distortion that alternates from ion to ion. So r²SCAN could have missed a gap that needs such a distortion, or an order of the orbitals or charges.", "The ground state's Fermi level lies about 0.1 eV below a gap of about 1.5 eV, with 1 hole between them for every 15 atoms."]}, "run_times": {"this_property": ["HSE06 single point with band energies, 2 runs (15 atoms, 100 k-points, bands at 8 k-points, spin-polarised): 75 s to 2.5 min each on 16 vCPUs (Intel Xeon).", "PBEsol+U single point, 6 runs (15 atoms, 18 k-points, spin-polarised): 12 to 20 s each on 4 vCPUs (Intel Xeon), summing to 99 s.", "PBEsol+U search for the lowest filling of the orbitals (15 atoms, 18 k-points, spin-polarised, light settings): 12 s on 4 vCPUs (Intel Xeon).", "Together these used 68 vCPU-minutes."]}}